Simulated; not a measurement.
{"material": "amorphous Al₅₀Si₅₀ oxynitride with 8% N", "family": "silicate glasses and oxynitrides", "design": {"base": "Si", "second": "Al", "second_percent": 50, "third": null, "third_percent": 0, "fourth": null, "fourth_percent": 0, "nitrogen": 8}, "nominal_atomic_percent": {"Al": 18.64, "N": 5.02, "O": 57.71, "Si": 18.64}, "method": "The learned potential PET-MAD-S 1.6 cooled 6 melts of about 102 atoms (starting temperature 3800 to 4200 K) at 85 to 92 K/ps, with its pressure corrected to DFT's, to 45% of their starting temperature, and then to 300 K in a few ps. r²SCAN+rVV10 then relaxed each glass's atoms and volume at 0 K. Springs kept the hot anions from pairing. So fast a quench leaves more disorder than a real glass has, and the composition may really crystallise or unmix. VASP then calculated the cells in r²SCAN+rVV10 at one k-point, without spin. A learned potential proposes how the ions follow a strain or a field, and directions in which it slides are pinned. That can leave one cell's modulus a fifth too high. The moduli are Voigt's averages, an upper bound. Neighbours are counted within 1.32 times the cation's usual distance to its three nearest anions, and their means are over the cations. The mean bond length averages each kind of bond's median. The formation energy is from the elements' crystals and molecules, with no correction. The electrons' responses are plain r²SCAN's. The spectrum is of independent electrons on a finer mesh, with the empty bands raised by HSE06's shift. Tauc's line is fitted where α is 30,000 to 200,000 per cm, and no gap is given where it ends well below the cells' lowest transitions. The index is at 633 nm, from ε∞ in a finite field, with that spectrum's dispersion.", "check_against_measurements": {"summary": "Against measurements on dense films and bulk glasses of oxides and oxynitrides, this method's mean error, and its root-mean-square error in a change, were: density 1% low and 5% (45 cases); Young's modulus 18% low and 21% (29 cases); index 1% high and 3% (34 cases); dielectric constant κ 3% low and 37% (76 cases); Tauc gap 13% low and 23% (31 cases, and 1 with no value). Over amorphous materials of all sorts, they were 1% high and 2% for 50 bond lengths, and 1% high and 13% for 53 coordination numbers. No formation energy or thermal conductivity was compared.", "properties": {"density": {"bar": "met", "least_change_taken_as_resolved": "12%"}, "Young's modulus": {"bar": "missed, with an error in a change of 21% (23% among films), against a bar of 11% and 64% for predicting no change", "least_change_taken_as_resolved": "26%"}, "refractive index": {"bar": "missed, with an error in a change of 4.1% among films, against a bar of 3.5% and 19% for predicting no change", "least_change_taken_as_resolved": "7%"}, "dielectric constant κ": {"bar": "missed, with an error in a change of 37% (45% among films), against a bar of 15% and 90% for predicting no change", "least_change_taken_as_resolved": "45%"}, "Tauc gap": {"bar": "missed, with an error in a change of 23%, against a bar of 9% and 39% for predicting no change", "least_change_taken_as_resolved": "26%"}, "mean bond length": {"bar": "missed, with an error in a change of 2.7% among films, against a bar of 2% and 22% for predicting no change", "least_change_taken_as_resolved": "4%"}, "mean coordination number": {"bar": "missed, with an error in a change of 13% (15% among films), against a bar of 10% and 69% for predicting no change", "least_change_taken_as_resolved": "17%"}}}, "density_g_per_cm3": {"mean": 2.708, "standard_error": 0.028, "cells": 6}, "youngs_modulus_gpa": {"mean": 114.649, "standard_error": 3.945, "cells": 5}, "refractive_index": {"mean": 1.602, "standard_error": 0.006, "cells": 4}, "static_dielectric_constant": {"mean": 6.056, "standard_error": 0.225, "cells": 4}, "tauc_gap_ev": {"mean": 5.927, "standard_error": 0.094, "cells": 4}, "mean_coordination": {"mean": 4.184, "standard_error": 0.017, "cells": 6}, "mean_bond_length_angstrom": {"mean": 1.723, "standard_error": 0.001, "cells": 6}, "formation_energy_ev_per_atom": {"mean": -2.882, "standard_error": 0.003, "cells": 6}, "neighbours": {"Al": {"N": {"number": 0.439, "median_distance_angstrom": 1.868}, "O": {"number": 3.921, "median_distance_angstrom": 1.8}}, "N": {"Al": {"number": 1.667, "median_distance_angstrom": 1.868}, "Si": {"number": 1.567, "median_distance_angstrom": 1.704}}, "O": {"Al": {"number": 1.263, "median_distance_angstrom": 1.8}, "Si": {"number": 1.158, "median_distance_angstrom": 1.622}}, "Si": {"N": {"number": 0.412, "median_distance_angstrom": 1.704}, "O": {"number": 3.596, "median_distance_angstrom": 1.622}}}, "spectrum": {"note": "Near and below the gap it includes the defect states that so fast a quench leaves.", "photon_energy_ev": [4.9, 5.4, 5.9, 6.4, 6.9, 7.4, 7.9, 8.4, 8.9], "epsilon_2": [0.001, 0.006, 0.026, 0.081, 0.172, 0.307, 0.516, 0.744, 0.995]}, "notes_on_the_results": {"remarks": ["Cell 2 gave no elastic constants. They came out unstable, which this method's noise can cause.", "HSE06's highest filled and lowest empty levels at Γ, which may be a defect's, lie 4.87, 4.95, 5.09, 5.22 eV apart in the cells. It puts the six levels on each side of the gap 1.07 eV further apart, on average, than r²SCAN does.", "Tauc's line is fitted to the cells' mean r²SCAN spectrum of independent electrons, raised by that much, where α is 30,000 to 200,000 cm⁻¹. α first reaches 10,000 cm⁻¹ at 6.20 eV and 100,000 cm⁻¹ at 7.80 eV.", "The cells' own indices are 1.593, 1.614, 1.610, 1.591, and those cells' mean density is 2.674 g/cm³."]}, "run_times": ["melt and quench on the learned potential PET-MAD-S 1.6 (with VASP's single points, to correct its pressure), 6 runs (102 atoms): 4,605 to 7,487 s each on 4 vCPUs (AMD EPYC).", "r²SCAN+rVV10 relaxation in VASP, 6 runs (102 atoms): 243 to 564 s each on 16 vCPUs (AMD EPYC, Intel Xeon).", "r²SCAN response to a field in VASP, 4 runs (102 atoms): 932 to 1,365 s each on 16 vCPUs (AMD EPYC).", "r²SCAN+rVV10 force constants in VASP, 4 runs (102 atoms): 320 to 541 s each on 16 vCPUs (AMD EPYC, Intel Xeon).", "r²SCAN+rVV10 elastic constants in VASP, 5 runs (102 atoms): 623 to 928 s each on 16 vCPUs (AMD EPYC, Intel Xeon).", "HSE06 levels in VASP, 4 runs (102 atoms): 96 to 162 s each on 16 vCPUs (AMD EPYC).", "r²SCAN optical spectrum in VASP, 4 runs (102 atoms): 446 to 695 s each on 16 vCPUs (AMD EPYC, Intel Xeon).", "r²SCAN response to a field in VASP (again, by damped steps, as the Born charges had missed their sum rule), 2 runs (102 atoms): 886 to 2,041 s each on 16 vCPUs (AMD EPYC).", "r²SCAN+rVV10 elastic constants in VASP, with no result: 918 s on 16 vCPUs (Intel Xeon)."]}